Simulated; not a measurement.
{"formula": "LaPtAuCd2", "space_group": "I4mm", "property": "relaxed structure and formation energy", "method": {"name": "r²SCAN", "program": "our DFT code", "known_error": "On alloys and other crystals with few anions or none in our tests, it missed measured formation enthalpies by 0.05 eV per atom and volumes by 1.5% on average. Its competing phases and elements may have used any of our builds. Put on one zero, their energies agreed within 0.13 meV per atom in nine of ten, but about one magnetic run in fifty ended in another state."}, "notes": ["A learned potential took the relaxation's first steps, and DFT finished it. No distortion of lower symmetry was looked for, except any that an order of spins or orbitals brings, so the crystal may be unstable against one.", "The values with spin–orbit coupling rest on a further run, with no atom moved. All the others leave it out. In our tests on six compounds, our DFT code and VASP differed by 0.01 eV per atom on average in the coupling's effect on the formation energy.", "The hull is built from a list of measured and predicted phases of these elements, in the same method. Most of those were relaxed by a learned potential and then loosely by DFT, which in a few left the potential's cell as it was.", "In our tests the cohesive energies of 22 transition metals missed by 0.4 eV per atom on average, and a compound carries its elements' errors in proportion.", "The states at the Fermi level are averaged over about 0.1 eV.", "The formation energy is relative to double hcp La, fcc Pt, fcc Au and hcp Cd.", "Our list of phases has no other structure of this formula, so none was compared."], "structure": {"cell": {"a": 4.146, "c": 13.224}, "sites": [["La", "2a", 0, 0, 0], ["Pt", "2a", 0, 0, 0.4111], ["Au", "2a", 0, 0, 0.6152], ["Cd", "4b", 0, 0.5, 0.2645]], "relaxed_in": "r²SCAN", "before_relaxation": {"source": "a calculated one from the Open Quantum Materials Database", "space_group": "I4mm", "cell": {"a": 4.161, "c": 13.405}, "sites": [["La", "2a", 0, 0, 0], ["Pt", "2a", 0, 0, 0.4129], ["Au", "2a", 0, 0, 0.6152], ["Cd", "4b", 0, 0.5, 0.2659]]}}, "values": {"formation_energy_eV_per_atom": -0.706, "energy_above_hull_meV_per_atom": 3, "cohesive_energy_eV_per_atom": 3.74, "band_gap_eV": 0.0, "states_at_fermi_level_per_eV_per_atom": 0.52, "unenhanced_sommerfeld_coefficient_mJ_per_K2_per_mol_of_atoms": 1.22, "density_g_per_cm3": 11.04, "volume_Å3_per_atom": 22.73, "magnetic_order": "none", "formation_energy_with_spin_orbit_eV_per_atom": -0.696, "band_gap_with_spin_orbit_eV": 0.0, "states_at_fermi_level_with_spin_orbit_per_eV_per_atom": 0.52, "dimensions_of_bonding": 3, "is_polar": true, "nearest_neighbours_Å": {"Pt–Au": 2.7, "Pt–Cd": 2.84, "La–Pt": 3.16}, "neighbours": {"La": "4 Pt at 3.16 Å, 4 Au at 3.30 Å and 4 Cd at 3.74 Å", "Pt": "1 Au at 2.70 Å, 4 Cd at 2.84 Å and 4 La at 3.16 Å", "Au": "1 Pt at 2.70 Å, 4 Cd at 2.86 Å and 4 La at 3.30 Å", "Cd": "2 Pt at 2.84 Å, 2 Au at 2.86 Å, 4 Cd at 2.93 Å and 2 La at 3.74 Å"}, "lowest_mixture_of_other_formulas": [{"formula": "LaPtCd2", "space_group": "Cmcm", "share_of_atoms": 0.4, "formation_energy_eV_per_atom": -0.759, "structure_is_by_analogy": true}, {"formula": "LaAu4Cd2", "space_group": "I4/mmm", "share_of_atoms": 0.35, "formation_energy_eV_per_atom": -0.592, "structure_is_from": "Alexandria"}, {"formula": "LaPt2Cd2", "space_group": "I4/mmm", "share_of_atoms": 0.25, "formation_energy_eV_per_atom": -0.793, "structure_is_from": "OQMD"}], "energy_above_that_mixture_meV_per_atom": 3}, "notes_on_the_results": {"notes": ["The relaxed crystal is itself among the listed phases, one from OQMD.", "No lower state came from starting with parallel or opposed spins."]}, "run_times": {"relaxation_and_ground_state": ["The learned potential PET-MAD, first guess at the structure, which DFT may not use (5 atoms): 9 s on 4 vCPUs (Intel Xeon).", "Our DFT code, r²SCAN single point, 8 runs: from 4 s (5 atoms, 288 k-points, light settings) to 18 s (10 atoms, 144 k-points, spin-polarised, light settings) on 4 vCPUs (AMD EPYC), summing to 67 s.", "Our DFT code, r²SCAN single point (10 atoms, 144 k-points, spin-polarised, light settings): 22 s on 16 vCPUs (Intel Xeon).", "Our DFT code, r²SCAN relaxation (5 atoms, 400 k-points, 5 steps): 10 s on 4 vCPUs (AMD EPYC).", "Our DFT code, r²SCAN single point with band energies (5 atoms, 400 k-points, bands at 184 k-points): 12 s on 4 vCPUs (AMD EPYC).", "Our DFT code, r²SCAN single point with density of states (5 atoms, 147 k-points, 1,176-point k-mesh for the density of states): 8 s on 4 vCPUs (AMD EPYC).", "Our DFT code, r²SCAN+SOC single point with density of states (5 atoms, 147 k-points, 1,176-point k-mesh for the density of states): 14 s on 16 vCPUs (Intel Xeon).", "Together these used 17 vCPU-minutes."]}}